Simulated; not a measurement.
{"formula": "Y2CS", "space_group": "R-3m", "property": "surface energy and band edges", "of": {"face": "(1 0 -1 1)", "termination": "half a plane of S, with Y at 0.75 Å beneath it as cut"}, "method": {"name": "r²SCAN on a slab, with HSE06 for the band edges that are marked so", "program": "dft", "known_error": "In our tests on ten faces, ionisation energies were on average 0.4 eV off in HSE06 and 0.8 in r²SCAN, and up to 1.1 and 1.7 too low (MgO), and seven faces' affinities 0.3 and 0.4 eV off on average, and up to 0.9 and 1.2; the surface energy is untested."}, "notes": ["The cut leaves half of one plane on each side, and a face that ends in a whole plane can have very different values.", "The slab is bare and stoichiometric. A learned potential (PET-OMat) chose its cut and starting positions, from which r²SCAN relaxed it, with its middle held. A reconstruction may have been missed."], "caution": "The crystal's structure or ground state is in some doubt; see the notes after the results.", "values": {"surface_energy_J_per_m2": 1.44, "ionisation_energy_eV": 4.01, "electron_affinity_eV": 3.89, "ionisation_energy_hse06_eV": 4.25, "electron_affinity_hse06_eV": 3.82, "gap_at_face_eV": 0.12, "tensile_surface_stress_averaged_over_directions_N_per_m": 1.1, "outer_atoms_move_out_from_slab_middle_A": {"S": 0.1}}, "structure": {"cell": {"a": 3.72, "c": 19.074}, "sites": [["Y", "6c", 0, 0, 0.263], ["C", "3a", 0, 0, 0], ["S", "3b", 0, 0, 0.5]], "relaxed_in": "r²SCAN", "starting_structure": "a calculated one from the Alexandria database", "slab": {"atoms": 56, "thickness_A": 22.2, "surface_cell": {"a": 6.71, "b": 7.44, "gamma": 73.9}}}, "ground_state": {"method": "r²SCAN", "program": "dft", "energy_above_hull_meV_per_atom": 0, "magnetic_order": "none"}, "notes_on_the_results": {"notes": ["The cut breaks 12.5 Y–S (2.83 Å) and 8.3 Y–C (2.53 Å) bonds per nm², besides 8.3 Y–Y (3.44 Å) contacts, for the two new faces together.", "The remaining notes are on the crystal's structure and ground state.", "In r²SCAN, a gap as narrow as this crystal's is often half the real one, or less."]}, "run_times": {"this_property": ["The learned potential PET-OMat, first guess at the structure, which DFT may not use (4 atoms): 8 s on 4 vCPUs (AMD EPYC).", "The learned potential PET-OMat, screening and relaxations of candidate slabs, 3 runs (at most 128 atoms): from 25 s (1 face) to 93 s (13 faces) on 16 vCPUs, summing to 2.5 min.", "r²SCAN relaxation in a fixed cell (24 atoms, 18 k-points, cell with vacuum, 5 steps): 3 s on one H100 GPU.", "r²SCAN single point (24 atoms, 32 k-points, cell with vacuum): 12 s on 16 vCPUs (AMD EPYC).", "r²SCAN single point (4 atoms, 416 k-points): 11 s on 4 vCPUs (Intel Xeon Platinum 8488C).", "r²SCAN relaxation in a fixed cell, 5 runs (cell with vacuum): from 17 s (20 atoms, 24 k-points, 5 steps) to 31 s (56 atoms, 12 k-points, 4 steps) on 16 vCPUs (AMD EPYC), summing to 1.9 min.", "r²SCAN single point, 6 runs (cell with vacuum): from 11 s (20 atoms, 40 k-points) to 35 s (56 atoms, 20 k-points) on 16 vCPUs (AMD EPYC), summing to 1.9 min.", "r²SCAN single point, 4 runs: from 14 s (20 atoms, 15 k-points, cell with vacuum) to 17 s (24 atoms, 15 k-points, cell with vacuum) on 4 vCPUs (AMD EPYC), summing to 62 s.", "r²SCAN single point with band energies, 3 runs (cell with vacuum): from 25 s (28 atoms, 40 k-points, bands at 26 k-points) to 60 s (56 atoms, 20 k-points, bands at 20 k-points) on 16 vCPUs (AMD EPYC), summing to 1.9 min.", "r²SCAN single point with band energies, 2 runs (4 atoms, bands at 1 k-point): 5 s (256 k-points) and 6 s (196 k-points) on 4 vCPUs (AMD EPYC).", "HSE06 single point with band energies, 2 runs (4 atoms, 196 k-points): 10 s (bands at 1 k-point) and 18 s (bands at 5 k-points) on 16 vCPUs.", "HSE06 single point, 3 runs (cell with vacuum): from 25 s (20 atoms, 15 k-points) to 83 s (40 atoms, 9 k-points) on 16 vCPUs (AMD EPYC), summing to 2.7 min.", "Together these used 3.2 vCPU-hours and 3 s of an H100.", "These runs were for 3 cuts of its faces together."]}}